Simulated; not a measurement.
{"fragment": "SiH3N(CH3)2", "formula": "SiC2H9N", "covered_by": "Cl*, 7 in the cell, or 7.2 a nm²", "face": "CsCl-type RuSi(110)", "about": "Part of a network of reactions for the thermal atomic layer deposition of RuSi on itself. The slab was cut from the crystal at rev-vdW-DF2's lattice (a = 2.931 Å), and is 6.3 Å thick, with its lowest 50% of atoms held and Ru and Si outermost. In rev-vdW-DF2 it had the lowest surface energy of 8 endings of 5 low-index faces that aren't polar, each in its smallest cell, at chemical potentials midway between those of the film's equilibria with its two neighbouring solids. In rev-vdW-DF2's tests of this slab with Cl, CO and an adatom, a finer k-mesh than the energies' moved an energy of adsorption by up to 0.03 eV (1.5%), a wider cell (where the site was the same) by 0.02 eV (1.1%), and more held layers by 0.04 eV (2.2%), where the percentages are of those energies' mean size. The film is taken to be this form of the crystal, though it may grow in another, or be amorphous.", "method": "Plane-wave PAW DFT in our DFT code. rev-vdW-DF2 made the structures and vibrations, from starts that learned potentials proposed, and r²SCAN+rVV10, optB88-vdW and RPBE are single points on those structures. optB88-vdW is close kin to rev-vdW-DF2, so their agreement shows little. RPBE has no dispersion, so it binds large fragments too weakly, to the slab and to each other. A star marks what is adsorbed. Energies are electronic, with no zero-point energy unless they say so. PET-MAD ran with D3 dispersion. The slab is Ru32Si32, with its lowest 32 atoms held, in a cell of 0.97 nm² by 25 Å, with a dipole correction. Its k-mesh is 2×2 shifted for structures and 3×3 for energies, which are extrapolated from a Gaussian smearing of 0.2 eV. Each energy had a search for lower electronic states. rev-vdW-DF2's also tested for a magnet, and the other methods have spin only where it found one. In a bond or a structure the slab's atoms are marked (s) and the layer's (l), and z is from the slab's highest atom under the layer alone. Atoms count as bonded within 1.22 times the sum of their covalent radii plus 0.1 Å, and hollows of different stacking aren't told apart. Wavenumbers are with the slab held still, so by the reduced mass the stretch of a bond to one of its atoms is too low, by up to about half where that atom is much the lighter. The layer is held still too, so the stretch of a heavy atom's bond to one of its light atoms can be several times too low. The layer's copies are spectators, and whatever the equation names is added to them. Every structure has that same count, which stay whole on the slab but are arranged anew, and its energy is taken against the layer alone, as its own search arranged it, which needn't be the lowest way. What is added can squeeze the spectators into the rest of a small cell, which can cost more than on a wide face at this coverage. Only a metal atom that is added, bare or in a complex, may bond to spectators, and not if one of its ligands is their like. Any other bond to one counts as another species, and so as another step. Whether such a layer would form, or last at a process's temperature, isn't tested here.", "the_layer_alone_in_rev-vdW-DF2": {"copies_by_their_bonds": {"Cl to 1 Ru and 1 Si": 4, "Cl to 1 Ru": 1, "Cl to 2 Ru and 1 Si": 1, "Cl to 1 Si": 1}}, "known_errors": ["Against 9 binding energies of H, O and small molecules on Ru, Rh and Ir, derived from measurements, the mean absolute error was 0.33 eV (29% of the mean size) in rev-vdW-DF2, 0.49 (43%) in r²SCAN+rVV10, 0.33 (29%) in optB88-vdW and 0.29 (25%) in RPBE. In rev-vdW-DF2, all of them were too strong. RPBE's error is mostly that of NH₃ and two alkanes, which it binds too weakly or not at all. In rev-vdW-DF2, 7 differences between them of over 0.2 eV (0.61 on average) were 25% off, and 100% had the right sign. So rev-vdW-DF2 missed our pass mark (0.2 eV and 25%, with differences under 50% off and 85% right in sign). Trends between faces are barely tested. No measured case had a halogen, a precursor or a large ligand, or was on Mo or a compound.", "That check is of clean faces. Among spectators only two values were checked, water's binding among O on Ru and CO's barrier to burning among O on Rh (with 0.44 of a layer, against the measured 0.5), and the mean absolute error was 0.18 eV (20% of the mean size) in rev-vdW-DF2, 0.33 (37%) in r²SCAN+rVV10, 0.18 (21%) in optB88-vdW and 0.27 (30%) in RPBE. These are too few for a pass.", "A lower arrangement may exist. A fragment that is no step's reactant has seldom had such a start.", "Of 161 random states and tops on covered faces, a search twice as long from another seed found one lower by over 0.1 eV for 29 (18%), by 1.12 eV at most, and only a higher one for 25. It found one for 1 of the 2 that had none.", "In 14 random cases with no spin in the narrower cells, VASP's r²SCAN+rVV10 gave the saddles' heights over their two ends within 0.008 eV of this program's on average (1.0% of their mean size), and 0.04 eV at worst."], "search": "The learned potential PET-MAD relaxed 112 starts, and then 64 changes to the lowest. The starts brought the free molecule down onto the layer or into a hole in it, or took its poses from the clean face, so a lower form may lie behind a barrier. Some were set aside, as it bonded to a spectator (1 start). Another learned potential relaxed the lowest again. DFT relaxed 5 of the proposed structures.", "reaction": "SiH3N(CH3)2(g) → SiH3N(CH3)2*", "its_energy_eV": {"covered": {"rev-vdW-DF2": -1.29, "r²SCAN+rVV10": -1.32, "optB88-vdW": -1.27, "RPBE": 0.27, "range": "1.59 eV, 153% of their mean size (0.05 eV without RPBE)", "signs": "differ, but only by RPBE's"}, "clean": {"rev-vdW-DF2": -2.11, "r²SCAN+rVV10": -2.32, "optB88-vdW": -1.94, "RPBE": -0.89}}, "rise_from_the_clean_face_eV": {"rev-vdW-DF2": 0.82, "r²SCAN+rVV10": 1.0, "optB88-vdW": 0.67, "RPBE": 1.15, "range": "0.48 eV, 53% of their mean size (0.33 eV without RPBE)", "signs": "agree"}, "entrance": "PET-MAD pressed the molecule through the layer onto the slab and lifted it off in several ways, and DFT relaxed only the highest point of the lowest one or two, with the height of its centre held and springs that keep its bonds from stretching far, which can raise it. A point whose layer then moved by over 0.8 Å is passed over, so the easiest way in may be lower. It lay 4.3 Å from the slab, and at -0.47 eV against the free molecule in rev-vdW-DF2. So no clear barrier over the gas was seen, but the potential may hide one further in. The layer moved by up to 0.3 Å in that relaxation, so a point further in may lie higher.", "in_rev-vdW-DF2": {"bonded": "Si to 2 Ru; H to 1 Ru (×2)", "bonded_on_the_clean_face": "N to 1 Si; Si to 2 Ru and 1 Si; H to 1 Ru (×2)", "bonds_to_the_slab_Å": {"Si10–Ru(s)": [2.44, 2.66], "H12–Ru(s)": [1.71], "H13–Ru(s)": [1.66]}, "own_bonds_Å": {"C1–N5": 1.46, "N5–C6": 1.45, "N5–Si10": 1.71, "Si10–H11": 1.48, "Si10–H12": 1.71, "Si10–H13": 1.8}, "bader_charge_e": 0.33, "bader_charges_e": {"C1": 0.34, "N5": -1.43, "C6": 0.35, "Si10": 2.29}, "work_function_eV": {"the_layer_alone": 5.92, "with_it": 5.26}, "wavenumbers_cm-1": "70 71 116 141 157 197 211 217 296 370 378 438 481 662 698 846 890 980 1052 1074 1116 1137 1164 1273 1397 1412 1422 1428 1441 1464 1608 1836 2197 2898 2902 2942 2950 3009 3015", "to_the_nearest_spectators_Å": ["H12–Cl(l) 2.71", "H13–Cl(l) 2.81", "H7–Cl(l) 2.85"], "structure_Å": "C1 0.00 0.00 4.03; H2 -0.53 0.95 3.91; H3 -0.36 -0.49 4.94; H4 1.08 0.22 4.14; N5 -0.22 -0.86 2.87; C6 0.38 -2.17 3.00; H7 1.47 -2.09 3.18; H8 -0.06 -2.71 3.86; H9 0.22 -2.78 2.10; Si10 -1.00 -0.17 1.50; H11 -2.05 0.70 2.08; H12 0.11 1.07 1.08; H13 -1.58 -1.82 1.07; Ru(s) 0.05 1.01 -0.63; Ru(s) -1.58 -1.39 -0.53; Cl(l) 1.64 3.18 1.83; Cl(l) -2.56 -4.38 1.72; Cl(l) 3.21 -3.63 1.52"}, "doubts": ["Some of these results are doubtful; see the notes after them."], "notes_on_the_results": {"doubts": ["SiH3N(CH3)2*, with the layer, moves an atom of the slab by about 0.79 Å, so it doesn't simply lie on the face as that was cut.", "On PET-MAD 52 of 112 starts of SiH3N(CH3)2* on the clean face broke up, so it may split as it lands. Its state is only the lowest that stayed whole."]}, "run_times": ["a search for a fragment's layers with the learned potential PET-MAD (80 atoms): 1,948 s on 16 vCPUs (AMD EPYC).", "anneals by molecular dynamics, and relaxations with a learned potential, and not DFT (71 atoms): 162 s on one shared H100.", "relaxations with a learned potential, and not DFT, 2 runs (71 to 84 atoms): 1 to 2 s each on one shared H100.", "rev-vdW-DF2 relaxation of a slab in our DFT code, 10 runs (71 to 84 atoms): 51 to 249 s each on 16 vCPUs (AMD EPYC, Intel Xeon).", "rev-vdW-DF2 single point on a slab in our DFT code, with a search for lower electronic states, 6 runs (71 to 84 atoms): 20 to 461 s each on 16 vCPUs (AMD EPYC, Intel Xeon).", "a search for a fragment's poses with the learned potential PET-MAD (77 atoms): 728 s on 16 vCPUs (AMD EPYC).", "a search for a fragment's poses among spectators with the learned potential PET-MAD (84 atoms): 1,101 s on 16 vCPUs (Intel Xeon).", "r²SCAN+rVV10 single point on a slab in our DFT code, with a search for lower electronic states, 3 runs (71 to 84 atoms): 83 to 162 s each on 16 vCPUs (AMD EPYC, Intel Xeon).", "optB88-vdW single point on a slab in our DFT code, with a search for lower electronic states, 3 runs (71 to 84 atoms): 33 to 44 s each on 16 vCPUs (AMD EPYC).", "RPBE single point on a slab in our DFT code, with a search for lower electronic states, 3 runs (71 to 84 atoms): 23 to 74 s each on 16 vCPUs (AMD EPYC, Intel Xeon).", "rev-vdW-DF2 force constants of an adsorbate by finite differences in our DFT code, 3 runs (84 atoms): 334 to 410 s each on 16 vCPUs (AMD EPYC).", "rev-vdW-DF2 relaxation with a molecule's height held in our DFT code, with the learned potential PET-MAD choosing the steps, 2 runs (84 atoms): 105 to 135 s each on 16 vCPUs (AMD EPYC, Intel Xeon)."]}